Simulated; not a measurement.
{"reaction": "CrO2(NMe2)2 → CrO2(NMe2) + NMe2", "what": "Loss of NMe2 from bis(dimethylamido)dioxochromium as a radical, in the gas", "ligands": {"NMe2": "dimethylamido"}, "about": "Each species is calculated as one uncharged molecule in vacuum, in its lowest form found, whatever its form in a real solid, liquid or vapour. Molecules are chosen to fill series, and some have never been made.", "series": ["Loss of NMe2 from MO2(NMe2)2 as a radical, in the gas", "Loss of X from CrO2X2 as a radical, in the gas"], "method": {"program": "The DFT code, in Gaussian basis sets, with all electrons and scalar relativity (X2C).", "structures": "Shapes, conformers and spins were searched with the learned potential OrbMol-v2. The lowest few of each spin were then relaxed in PBE0-D3(BJ), which also gave the harmonic vibrations. That used x2c-TZVPPall on C and H, and the energies' basis on other atoms.", "energies": "Single points on those structures, each with a search for lower electronic states, in x2c-TZVPPall (quadruple zeta from K on) with added diffuse functions, and with no counterpoise correction. Open shells are unrestricted, and so is a singlet where that lowers it. Each species has the spin that is lowest in ωB97M-V, which is the main method. ωB97M(2) is a double hybrid. Its second-order term can fail badly for a partly filled d shell, above all in the first row.", "CCSD(T)": "On restricted Hartree–Fock orbitals, in x2c-TZVPPall, plus MP2's change on going to x2c-QZVPPall with added diffuse functions. Hf to Hg instead have cc-pwCVTZ-PP and cc-pwCVQZ-PP, with core potentials. The valence is correlated, with any shells just under it, and the rest is frozen. It isn't extrapolated to a complete basis.", "thermal_terms": "An ideal gas at 1 bar, of rigid rotors with PBE0-D3(BJ)'s unscaled harmonic vibrations. The entropy of modes under about 100 cm⁻¹ is damped by Grimme's formula. Only one conformer counts, so entropies and free energies of floppy molecules are rough. All the methods share these terms, and the spin–orbit shift.", "charges_and_bond_orders": "Intrinsic charges and spin populations come from the DFT code's own form of intrinsic atomic orbitals, and bond orders are Wiberg–Mayer indices in similar orbitals.", "spin_orbit_coupling": "Only degenerate radicals' first-order lowering is counted, from their PBE0 orbitals, or for a free atom from the DFT code's built-in PBE atom."}, "check_against_measurements": "This reaction counts as unchecked, as the check had too few cases like it. On 30 measured transition metals' bond enthalpies (nearly all to F, Cl or methyl, and none of them to Zr or Hf), ωB97M-V is off by a mean of 18 kJ/mol (4.8%), and passes the marks that were set beforehand.", "check_of_the_search": "Of 139 random reactions that were searched again, with 2.5 times the effort and other random starts, 0 of 263 species and 2 of 32 saddles came out over 4 kJ/mol lower. The largest fall in a barrier was 41 kJ/mol (13%). The reaction enthalpies moved by a mean of 0.1 kJ/mol (0.04%). That leaves out 1 whose repeat hadn't ended.", "doubts": ["Some of these results are doubtful; see the notes after them."], "products_less_reactants": {"enthalpy_at_298_K_kJ_per_mol": {"ωB97M-V": 205.7, "PBE0-D3(BJ)": 216.8, "r²SCAN-D4": 249.5, "ωB97M(2)": 287.2, "CCSD(T)": 249.0}, "agreement": "The 5 values agree on its sign. They span 82 kJ/mol, or 40% of ωB97M-V's.", "its_parts_kJ_per_mol": {"ωB97M-V electronic energy": 218.2, "spin–orbit shift": 0.0, "PBE0-D3(BJ) zero-point energy": -15.0, "heating to 298 K": 2.6}, "PBE0-D3(BJ)_entropy_at_298_K_J_per_mol_K": 197, "ωB97M-V_Gibbs_energy_at_1_bar_kJ_per_mol": {"298 K": 147, "500 K": 106, "700 K": 66}, "D3(BJ)_dispersion's_part_of_PBE0's_value_kJ_per_mol": 17.4}, "the_broken_bond_in_PBE0-D3(BJ)": {"ligand": "NMe2", "distances_Å": {"Cr–N": 1.799}, "bond_order": 0.93, "relaxed_force_constant_N_per_m": 384, "ligand's_intrinsic_charge_e": -0.16, "ligand's_Bader_charge_e": -0.28, "electronic_energy_to_part_the_unrelaxed_fragments_kJ_per_mol": 267, "their_relaxation_afterwards_kJ_per_mol": {"the rest": -35, "the ligand": -2}}, "ceilings_on_the_rate": {"method": "A rough ceiling, as no path was searched: the equilibrium constant, times the rate at which the two products would rejoin if every collision of hard spheres 5 Å across did so, and at most kT/h. A barrier to rejoining, a change of spin or the need to line up makes the real rate lower, perhaps by powers of ten. It's the forward rate alone, in the high-pressure limit, so a small molecule at a reactor's pressure can be far slower, and a surface far faster. The rates aren't checked against measurements, and an error of 10 kJ/mol changes one 8-fold at 300 °C. The methods share their entropies, whose error can be tenfold too, and isn't in the spread.", "200 °C": {"log10_of_the_rate_per_s": {"ωB97M-V": -2.5, "PBE0-D3(BJ)": -3.7, "r²SCAN-D4": -7.3, "ωB97M(2)": -11.5, "CCSD(T)": -7.3}, "spread_across_methods_in_powers_of_ten": 9.0, "in_ωB97M-V": {"set_by": "the products' parting", "ΔH_kJ_per_mol": 204, "log10_of_the_prefactor_of_exp(−ΔH/RT)_per_s": 20.1}}, "300 °C": {"log10_of_the_rate_per_s": {"ωB97M-V": 1.5, "PBE0-D3(BJ)": 0.5, "r²SCAN-D4": -2.5, "ωB97M(2)": -6.0, "CCSD(T)": -2.5}, "spread_across_methods_in_powers_of_ten": 7.4, "in_ωB97M-V": {"set_by": "the products' parting", "ΔH_kJ_per_mol": 203, "log10_of_the_prefactor_of_exp(−ΔH/RT)_per_s": 20.0}}, "400 °C": {"log10_of_the_rate_per_s": {"ωB97M-V": 4.2, "PBE0-D3(BJ)": 3.4, "r²SCAN-D4": 0.8, "ωB97M(2)": -2.1, "CCSD(T)": 0.9}, "spread_across_methods_in_powers_of_ten": 6.3, "in_ωB97M-V": {"set_by": "the products' parting", "ΔH_kJ_per_mol": 202, "log10_of_the_prefactor_of_exp(−ΔH/RT)_per_s": 19.9}}}, "species": [{"species": "CrO2(NMe2)2", "name": "bis(dimethylamido)dioxochromium", "formula": "C4H12CrN2O2", "spin": "singlet", "starts_relaxed": {"by the learned potential": 32, "by DFT, until clearly higher": 1}, "in_PBE0-D3(BJ)": {"bonds_to_the_centre": [{"ligand": "O", "count": 2, "distances_Å": {"Cr–O": 1.561}, "bond_order": 1.74, "relaxed_force_constant_N_per_m": 810, "ligand's_intrinsic_charge_e": -0.54}, {"ligand": "NMe2", "count": 2, "distances_Å": {"Cr–N": 1.799}, "bond_order": 0.93, "relaxed_force_constant_N_per_m": 384, "ligand's_intrinsic_charge_e": -0.16}], "angles_degrees": {"N–Cr–N": [110], "N–Cr–O": [107], "O–Cr–O": [118]}, "centre's_charge_e": {"intrinsic": 1.39, "Bader": 2.06}, "dipole_moment_D": 4.5, "highest_filled_level_eV": -6.3, "orbital_gap_eV": 4.01, "zero_point_energy_kJ_per_mol": 450.3, "entropy_at_298_K_J_per_mol_K": 448, "strongest_harmonic_infrared_bands_[cm⁻¹,km/mol]": [[632, 137], [1008, 222], [1079, 143], [1116, 127], [2994, 288]], "atoms_Å": "Cr 0.000 0.000 0.000; O -0.515 1.181 -0.881; O -0.416 -0.013 1.504; C 2.527 0.478 -1.217; N 1.798 0.033 -0.058; C 2.614 -0.603 0.943; H 2.930 -0.369 -1.789; H 3.374 1.103 -0.909; H 1.883 1.062 -1.873; H 2.031 -0.798 1.842; H 3.458 0.045 1.205; H 3.026 -1.555 0.581; C -0.805 -1.670 -2.156; N -0.610 -1.523 -0.737; C -0.719 -2.754 0.003; H -1.749 -2.192 -2.353; H 0.002 -2.258 -2.614; H -0.838 -0.695 -2.639; H -0.692 -2.559 1.074; H -1.665 -3.253 -0.239; H 0.095 -3.447 -0.246"}}, {"species": "CrO2(NMe2)", "name": "(dimethylamido)dioxochromium", "formula": "C2H6CrNO2", "spin": "doublet", "⟨S²⟩_in_ωB97M-V": 0.813, "starts_relaxed": {"by the learned potential": 24, "by DFT, until clearly higher": 1}, "in_PBE0-D3(BJ)": {"bonds_to_the_centre": [{"ligand": "O", "count": 2, "distances_Å": {"Cr–O": 1.571}, "bond_order": 1.74, "relaxed_force_constant_N_per_m": 784, "ligand's_intrinsic_charge_e": -0.61}, {"ligand": "NMe2", "count": 1, "distances_Å": {"Cr–N": 1.799}, "bond_order": 1.01, "relaxed_force_constant_N_per_m": 360, "ligand's_intrinsic_charge_e": -0.13}], "angles_degrees": {"N–Cr–O": [119], "O–Cr–O": [122]}, "centre's_charge_e": {"intrinsic": 1.35, "Bader": 1.88}, "centre's_intrinsic_spin_population": 1.42, "dipole_moment_D": 5.42, "highest_filled_level_eV": -7.7, "orbital_gap_eV": 4.56, "zero_point_energy_kJ_per_mol": 232.5, "entropy_at_298_K_J_per_mol_K": 366, "strongest_harmonic_infrared_bands_[cm⁻¹,km/mol]": [[1059, 187], [1076, 291], [1210, 26], [3017, 79], [3071, 32]], "atoms_Å": "Cr 0.000 0.000 0.000; O -0.855 -0.204 -1.302; O -0.648 -0.045 1.431; C 2.461 0.353 -1.420; N 1.768 0.293 -0.152; C 2.646 0.493 0.981; H 1.768 0.199 -2.244; H 2.946 1.328 -1.538; H 3.241 -0.415 -1.460; H 3.134 1.472 0.910; H 2.088 0.442 1.913; H 3.430 -0.272 0.990"}}, {"species": "NMe2", "name": "dimethylaminyl radical", "formula": "C2H6N", "smiles": "C[N]C", "spin": "doublet", "⟨S²⟩_in_ωB97M-V": 0.754}], "notes_on_the_results": {"doubts": ["ωB97M-V's reaction energy is 43 kJ/mol below CCSD(T)'s 261 (both electronic), so the main value is unsure.", "The reaction energy by ωB97M(2) lies 38 kJ/mol outside the range of ωB97M-V, PBE0-D3(BJ) and r²SCAN-D4. Either side may be wrong, as where one determinant describes a species badly."]}, "run_times": ["search over shapes, conformers and spins, with the learned potential OrbMol-v2, 3 runs (9 to 21 atoms): 11 to 94 s each on 4 vCPUs (AMD EPYC, Intel Xeon).", "PBE0-D3(BJ) relaxations and vibrations, in the DFT code (21 atoms): 281 s on 8 vCPUs (AMD EPYC).", "single points in four functionals, with PBE0's charges and bond orders, in the DFT code (21 atoms): 186 s on 8 vCPUs (AMD EPYC).", "PBE0-D3(BJ) relaxations and vibrations, in the DFT code, 2 runs (9 to 12 atoms): 16 to 370 s each on 4 vCPUs (AMD EPYC).", "single points in four functionals, with PBE0's charges and bond orders, in the DFT code, 2 runs (9 to 12 atoms): 31 to 209 s each on 4 vCPUs (AMD EPYC).", "CCSD(T) in a triple-zeta basis, and MP2 in a quadruple-zeta one, in the DFT code (21 atoms): 940 s on 32 vCPUs (AMD EPYC).", "CCSD(T) in a triple-zeta basis, and MP2 in a quadruple-zeta one, in the DFT code (12 atoms): 879 s on 16 vCPUs (AMD EPYC).", "CCSD(T) in a triple-zeta basis, and MP2 in a quadruple-zeta one, in the DFT code (9 atoms): 28 s on 8 vCPUs (AMD EPYC).", "PBE0-D3(BJ) single points of the two unrelaxed fragments, in the DFT code (12 atoms): 14 s on 8 vCPUs (AMD EPYC)."]}